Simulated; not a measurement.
{"formula": "LiBa2PaS5", "space_group": "Cmc2_1", "property": "electric field gradients and quadrupole couplings", "method": {"name": "r²SCAN+rVV10", "program": "dft", "known_error": "In our tests on 74 crystals, 83 quadrupole couplings of various elements lay typically 10% from the measured ones, and within 25% four times in five, though small ones can be far off."}, "notes": ["The gradients are for atoms at rest. Vzz is the tensor's principal value of largest size. A coupling is the size of eQVzz/h, for the isotope's tabulated quadrupole moment Q (Stone, IAEA, INDC(NDS)-0833, 2021). A site's number counts its element's sites in the structure's order. The gradients are calculated with harder PAW data than usual, which can change the gradients at elements other than Pa by about a tenth.", "Spin–orbit coupling is left out, which can move the gradients at and beside Pa. In our tests it moved some heavy elements' by next to nothing, and Bi's in Bi₂Se₃ by over half.", "The remaining notes are on the crystal's structure and ground state.", "Few compounds of Pa have been made, so a missing competing phase is likelier than usual.", "The gap in r²SCAN+rVV10 is typically 20 to 30% too narrow, by our tests.", "With spin–orbit coupling a gap in r²SCAN+rVV10 is usually too narrow, so it needn't be nearer the real one than the gap without."], "caution": "Some of these results are doubtful; see the notes after them.", "values": {"sites": {"Li": {"Vzz_1e21_V_per_m2": 0.156, "asymmetry": 0.7, "isotope": "7Li", "quadrupole_coupling_size_MHz": 0.151, "highest_NQR_line_MHz": 0.081}, "Ba1": {"Vzz_1e21_V_per_m2": 8.04, "asymmetry": 0.26, "isotope": "137Ba", "quadrupole_coupling_size_MHz": 45.9, "highest_NQR_line_MHz": 23.2}, "Ba2": {"Vzz_1e21_V_per_m2": 11.0, "asymmetry": 0.82, "isotope": "137Ba", "quadrupole_coupling_size_MHz": 62.9, "highest_NQR_line_MHz": 34.8}, "Pa": {"Vzz_1e21_V_per_m2": 31.0, "asymmetry": 0.57, "Vzz_axis": "at 86° to its shortest bond (to S)"}, "S1": {"Vzz_1e21_V_per_m2": 1.07, "asymmetry": 0.66, "isotope": "33S", "quadrupole_coupling_size_MHz": 1.79, "highest_NQR_line_MHz": 0.96}, "S2": {"Vzz_1e21_V_per_m2": 1.52, "asymmetry": 0.65, "isotope": "33S", "quadrupole_coupling_size_MHz": 2.55, "highest_NQR_line_MHz": 1.36}, "S3": {"Vzz_1e21_V_per_m2": -1.07, "asymmetry": 0.46, "isotope": "33S", "quadrupole_coupling_size_MHz": 1.8, "highest_NQR_line_MHz": 0.933}, "S4": {"Vzz_1e21_V_per_m2": -2.45, "asymmetry": 0.39, "isotope": "33S", "quadrupole_coupling_size_MHz": 4.1, "highest_NQR_line_MHz": 2.1}, "S5": {"Vzz_1e21_V_per_m2": 2.4, "asymmetry": 0.46, "isotope": "33S", "quadrupole_coupling_size_MHz": 4.03, "highest_NQR_line_MHz": 2.09}}}, "structure": {"cell": {"a": 4.185, "b": 17.739, "c": 12.695}, "sites": [["Li", "4a", 0, 0.053, 0], ["Ba", "4a", 0, 0.3795, 0.135], ["Ba", "4a", 0, 0.3969, 0.7593], ["Pa", "4a", 0, 0.2943, 0.4321], ["S", "4a", 0, -0.0006, 0.1676], ["S", "4a", 0, 0.1489, 0.4437], ["S", "4a", 0, 0.1953, 0.0686], ["S", "4a", 0, 0.2151, 0.7954], ["S", "4a", 0, 0.4353, 0.4038]], "relaxed_in": "r²SCAN+rVV10", "starting_structure": "a calculated one from the Alexandria database"}, "ground_state": {"method": "r²SCAN+rVV10", "program": "dft", "energy_above_hull_meV_per_atom": 18, "magnetic_order": "none"}, "notes_on_the_results": {"notes": ["Where the asymmetry is near 1, Vzz's sign and axis say little."]}, "run_times": {"this_property": ["r²SCAN+rVV10 single point with electric field gradients (18 atoms, 120 k-points, 800 eV cutoff): 80 s on 16 vCPUs (Intel Xeon)."]}}